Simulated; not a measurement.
{"formula": "CaMo2O4", "space_group": "Fd-3m", "property": "Bader charges", "method": {"name": "r²SCAN+U (U = 2.7 eV on Mo), with Bader's analysis of the density", "program": "our DFT code", "known_error": "In our tests on over 100 crystals, our DFT code's and VASP's mean charges of an element differed by 0.01 e in the median, and by about 0.3 e at most, in perchlorates, where our DFT code's match a calculation with all the electrons."}, "notes": ["A Bader charge is not an oxidation state: in a salt it's usually smaller, and in an alloy it also counts how the atoms share the space.", "Our own script averages the atoms' charges, and gives any maximum of the density on a bond between two like atoms of a non-metal or metalloid to those atoms.", "The remaining notes are on the crystal's structure and ground state.", "The gap in r²SCAN+U may be too narrow, but a U on Mo or W can also open a gap in a crystal that is really a metal.", "r²SCAN+U can choose the wrong magnetic order, or give one to a crystal that really has none."], "caution": "The crystal's structure or ground state is in some doubt; see the notes after the results.", "structure": {"origin_choice": 2, "cell": {"a": 9.142}, "sites": [["Ca", "8a", 0.125, 0.125, 0.125], ["Mo", "16d", 0.5, 0.5, 0.5], ["O", "32e", 0.2656, 0.2656, 0.2656]], "relaxed_in": "r²SCAN+U (U = 2.7 eV on Mo)", "starting_structure": "a calculated one from the Materials Project"}, "values": {"mean_charges_e": {"Ca": 1.59, "Mo": 1.91, "O": -1.35}, "mean_basin_volumes_Å3": {"Ca": 13.7, "Mo": 12.9, "O": 14.0}}, "ground_state": {"method": "r²SCAN+U", "program": "our DFT code", "energy_above_hull_meV_per_atom": 34, "magnetic_order": "antiferromagnetic"}, "notes_on_the_results": {"notes": ["The remaining notes are on the crystal's structure and ground state.", "The crystal lies 34 meV per atom above another structure of this formula, one from the Materials Project in space group Pnma.", "In its magnetic order, a distortion strains the crystal by up to 2.2% and shifts atoms by up to 0.06 Å, which is averaged out in the structure that is given.", "A U works against bonds between atoms of Mo or W, and favours moments in their place: in our tests with r²SCAN, it removed the pairs of MoO₂'s measured structure, and took the real La₂Mo₂O₇ from 9 to 67 meV per atom above the hull. Here such atoms have moments and lie near enough to bond, so those moments, the structure and any gap may be false, and the crystal may seem more stable than it is."]}, "run_times": {"this_property": ["Our DFT code, r²SCAN+U single point with Bader charges (28 atoms, 96 k-points, spin-polarised): 40 s on 16 vCPUs (Intel Xeon)."]}}